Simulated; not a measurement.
{"formula": "Sr3Mg2In7", "space_group": "R-3m", "property": "optical response and colour of a metal", "method": {"name": "r²SCAN", "program": "dft", "known_error": "In our tests on 21 metals, its reflectance near 633 nm missed the measured one by 4 percentage points in the median, but by 19 to 28 in copper, TiN and AuAl₂, and in an earlier test by 38 in VN."}, "notes": ["The spectrum is that of independent particles, without local fields or spin–orbit coupling. The free electrons' damping isn't calculated, but taken as 0.1 eV. The transitions between bands are smeared by 0.1 eV, and their lifetimes, which would smooth peaks and dips, are left out.", "A reflectance is a flat surface's at normal incidence, and the colour is that of its mirror reflection in daylight. They and ε are means over polarisations. The film is free-standing and has that mean ε, and the sunlight is AM1.5G. The sphere is far smaller than the wavelength, and a value for a range is a mean over photon energy. The dip is the lowest clear local minimum from 390 to 750 nm, and its place is only rough.", "The lowest plasmon is taken as the first energy at which ε₁ rises through zero with an ε₂ under 2, or under 5 if that zero is sharp. The strongest peak of energy loss can lie far higher. Over 8 eV ε₁ often grazes zero, so the plasmon can be many eV wide, and another zero could have counted. Its energy hasn't been tested against measurement."], "values": {"unscreened_plasma_energy_of_free_electrons_eV": 4.98, "least_unscreened_plasma_energy_over_polarisations_eV": 4.03, "polarisation_of_plasmon_and_onset": "across c", "lowest_plasmon_eV": 10.95, "interband_onset_eV": null, "reflectance_percent": {"450 nm": 68, "550 nm": 64, "633 nm": 65, "650 nm": 66}, "permittivity_at_633_nm": {"ε1": -11, "ε2": 18}, "dip_in_reflectance": {"wavelength_nm": 570, "reflectance_percent": 63}, "interband_ε2": {"0.5 eV": 103, "0.75 eV": 57, "1 eV": 37, "1.25 eV": 32, "1.5 eV": 24, "2 eV": 18, "3 eV": 9.4, "5 eV": 3.1}, "plasmonic_quality_−ε1/ε2_at_633_nm": 0.57, "colour_CIELAB": {"L*": 84, "a*": 0, "b*": -3, "C*": 3}, "sunlight_absorbed_by_an_opaque_piece_percent": 29, "daylight_through_a_10_nm_film_percent": 22, "width_of_hyperbolic_range_eV": 0.0, "absorption_of_a_small_sphere_in_water_um2_per_um3": {"400 to 700 nm": 15, "700 to 1350 nm": 3.9}, "mean_interband_ε2_from_800_to_2500_nm": 45}, "structure": {"cell": {"a": 6.313, "c": 29.103}, "sites": [["Sr", "3a", 0, 0, 0], ["Sr", "6c", 0, 0, 0.1415], ["Mg", "6c", 0, 0, 0.3356], ["In", "3b", 0, 0, 0.5], ["In", "18h", 0.1625, 0.8375, 0.2513]], "relaxed_in": "r²SCAN", "starting_structure": "a calculated one from the Alexandria database"}, "ground_state": {"method": "r²SCAN", "program": "dft", "energy_above_hull_meV_per_atom": 75, "magnetic_order": "none"}, "notes_on_the_results": {"notes": ["The free electrons' plasma energy is 4.98 eV (5.4 across c and 4.0 along c). The plasmon is given for light polarised across c, where the crystal conducts best. With the transitions between bands, the lowest plasmon lies at 10.95 eV, where that polarisation's ε₁ rises through zero and ε₂, with the free electrons' part, is 0.16.", "For light polarised across c, the ε₂ of the transitions between bands is already over 1 at 0.3 eV, the lowest energy that is looked at, so no onset is given. A clear window, in which it stays under 1 just above the plasmon, is looked for only where the plasmon lies under 5 eV.", "At 633 nm, depending on the polarisation, it reflects 62% across c and 70% along c, a contrast of 8 points.", "The absorption of a small sphere of it in water has no strong, clear peak between 0.5 and 5 eV, but rises to 152 μm² per μm³ by 5 eV. The sphere's plasmon needs ε₁ near −3.5 and a small ε₂."]}, "run_times": {"this_property": ["r²SCAN single point with independent-particle optics (12 atoms, 196 k-points, 181 bands, k·p interpolation between the k-points): 2.0 min on 4 vCPUs (AMD EPYC)."]}}